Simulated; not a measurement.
{"formula": "V2O5", "space_group": "Pmmn", "property": "Raman spectrum", "method": {"name": "harmonic modes at Γ, from force constants by displacements in r²SCAN+rVV10, and Born charges and Raman tensors by perturbation theory in r²SCAN, with Placzek's formula for a powder's areas at 532 nm and 300 K, off resonance", "program": "The DFT code, with our own scripts for the modes, their symmetries and their areas", "known_error": "In our tests on 40 insulators, half of 110 measured Raman lines were met within 1.4%, and nine in ten within 7%; the line of largest area was the one that is measured strongest in 8 of 10 crystals (whose spectra we took from memory), and no efficiency was set against a measured one."}, "notes": ["Strongest means of largest area. Widths aren't calculated, and a narrow line may stand taller.", "Only a few kinds of bond are examined in naming a mode's motion, so it may also stretch others.", "The remaining notes are on the crystal's structure and ground state.", "A real form can lie above another if it is made at high pressure or temperature. DFT can also misrank two forms, as r²SCAN puts rutile above anatase, and hcp Co above bcc.", "In our tests on thirteen oxides of pentavalent V, the gap in r²SCAN was from 13% narrower than the measured one to 30% wider, and more often wider."], "caution": "Some of these results are doubtful; see the notes after them.", "values": {"lines_allowed_by_symmetry": 21, "strongest_line_cm-1": 153, "strongest_line_percent_of_area": 30, "strongest_line_efficiency_1e-9_per_cm_per_sr": 2300, "total_efficiency_1e-9_per_cm_per_sr": 7700, "lines": [{"frequency_cm-1": 115, "symmetry": "Ag", "area_percent_of_strongest": 6, "kinetic_energy_and_motion": "O 51%, V 49%"}, {"frequency_cm-1": 153, "symmetry": "B1g", "area_percent_of_strongest": 100, "kinetic_energy_and_motion": "V 69%, O 31%"}, {"frequency_cm-1": 153, "symmetry": "B3g", "area_percent_of_strongest": "<1", "kinetic_energy_and_motion": "V 62%, O 38%"}, {"frequency_cm-1": 155, "symmetry": "B2g", "area_percent_of_strongest": 7, "kinetic_energy_and_motion": "V 69%, O 31%"}, {"frequency_cm-1": 206, "symmetry": "B3g", "area_percent_of_strongest": 2, "kinetic_energy_and_motion": "O 64%, V 36%"}, {"frequency_cm-1": 210, "symmetry": "Ag", "area_percent_of_strongest": 6, "kinetic_energy_and_motion": "O 87%"}, {"frequency_cm-1": 227, "symmetry": "B2g", "area_percent_of_strongest": 1, "kinetic_energy_and_motion": "O 99%"}, {"frequency_cm-1": 298, "symmetry": "B1g", "area_percent_of_strongest": 20, "kinetic_energy_and_motion": "O 72%, V 28%"}, {"frequency_cm-1": 299, "symmetry": "B2g", "area_percent_of_strongest": 22, "kinetic_energy_and_motion": "O 73%, V 27%"}, {"frequency_cm-1": 320, "symmetry": "Ag", "area_percent_of_strongest": 5, "kinetic_energy_and_motion": "O 93%"}, {"frequency_cm-1": 327, "symmetry": "B3g", "area_percent_of_strongest": 3, "kinetic_energy_and_motion": "O 86%"}, {"frequency_cm-1": 364, "symmetry": "B3g", "area_percent_of_strongest": 3, "kinetic_energy_and_motion": "O 52%, V 48%"}, {"frequency_cm-1": 411, "symmetry": "Ag", "area_percent_of_strongest": 5, "kinetic_energy_and_motion": "O 77%, V 23%"}, {"frequency_cm-1": 479, "symmetry": "Ag", "area_percent_of_strongest": 20, "kinetic_energy_and_motion": "O 55%, V 45%"}, {"frequency_cm-1": 503, "symmetry": "B3g", "area_percent_of_strongest": 2, "kinetic_energy_and_motion": "O 98%"}, {"frequency_cm-1": 543, "symmetry": "Ag", "area_percent_of_strongest": 8, "kinetic_energy_and_motion": "O 61%, V 39%"}, {"frequency_cm-1": 703, "symmetry": "B1g", "area_percent_of_strongest": 50, "kinetic_energy_and_motion": "O 97%; stretches V–O"}, {"frequency_cm-1": 703, "symmetry": "B2g", "area_percent_of_strongest": 9, "kinetic_energy_and_motion": "O 97%; stretches V–O"}, {"frequency_cm-1": 975, "symmetry": "B3g", "area_percent_of_strongest": "<1", "kinetic_energy_and_motion": "O 83%, V 17%; stretches V–O"}, {"frequency_cm-1": 1035, "symmetry": "B3g", "area_percent_of_strongest": "<1", "kinetic_energy_and_motion": "O 78%, V 22%; stretches V–O"}, {"frequency_cm-1": 1036, "symmetry": "Ag", "area_percent_of_strongest": 65, "kinetic_energy_and_motion": "O 76%, V 24%; stretches V–O"}], "optical_modes_by_where_symmetry_allows_them": {"Raman": "7Ag + 3B1g + 4B2g + 7B3g", "infrared": "6B1u + 6B2u + 3B3u", "neither Raman nor infrared": "3Au"}, "mean_electronic_permittivity": 5.26}, "measured": ["The measured highest Raman-active phonon that isn't an LO mode is 994 cm⁻¹, by Raman spectroscopy, on a powder (Ruan et al., Nature Communications, 2022).", "A measured frequency includes anharmonicity, which a harmonic one leaves out, and a mode that the measurement doesn't see can lie higher.", "Measured: electronic permittivity 4."], "structure": {"origin_choice": 2, "cell": {"a": 3.535, "b": 11.564, "c": 4.222}, "sites": [["V", "4e", 0.25, 0.1018, 0.1118], ["O", "2a", 0.25, 0.25, 1.0064], ["O", "4e", 0.25, 0.1032, 0.4852], ["O", "4e", 0.25, 0.5687, 0.9962]], "relaxed_in": "r²SCAN+rVV10", "starting_structure": "a measured one from the Crystallography Open Database"}, "ground_state": {"method": "r²SCAN+rVV10", "program": "dft", "energy_above_hull_meV_per_atom": 13, "magnetic_order": "none"}, "notes_on_the_results": {"notes": ["In the vibration at 153 cm⁻¹, with the largest move of an atom taken as 0.1 Å, the first-order changes of length include −0.05 to +0.05 Å for V–O (1.58 to 1.87 Å long, and changing most at 1.87).", "With a least direct gap of only 2.37 eV in r²SCAN+rVV10, the Raman strengths are rough, and in our test a gap of 1.2 eV gave ZnO the wrong strongest line. They grow fast as a gap narrows, so any error in the gap shows in them, and a laser of 2.33 eV that is near the real gap, or above it, gives other strengths, by resonance.", "A separate calculation of its harmonic spectrum, by frozen waves, found no imaginary mode at its own wavevectors.", "The remaining notes are on the crystal's structure and ground state.", "The crystal lies 13 meV per atom above another structure of this formula, one from our own calculations in space group P4/n."]}, "run_times": {"this_property": ["r²SCAN+rVV10 finite-difference Γ-point phonons with their ground state (14 atoms, 100 k-points): 72 s on 16 vCPUs (AMD EPYC).", "r²SCAN DFPT permittivity and Born charges with their ground state (14 atoms, 100 k-points, further k-points of its own for the field's response): 11 s on 16 vCPUs (AMD EPYC).", "r²SCAN DFPT Raman tensors and χ⁽²⁾ with their ground state (14 atoms, 84 k-points, further k-points of its own for the field's response): 42 s on 16 vCPUs (AMD EPYC).", "Together these used 33 vCPU-minutes."]}}